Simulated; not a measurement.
{"fragment": "CH3C(O)NCH2", "formula": "C3H5NO", "face": "Cu(111)", "about": "Part of a network of reactions for the thermal atomic layer deposition of Cu on itself. The slab was cut from the crystal at rev-vdW-DF2's lattice (a = 3.608 Å), and is 6.2 Å thick, with its lowest 50% of atoms held. In rev-vdW-DF2's tests of this slab with Cl, CO and an adatom, a finer k-mesh than the energies' moved an energy of adsorption by up to 0.02 eV (1.4%), a wider cell (where the site was the same) by 0.03 eV (2.2%), and more held layers by 0.04 eV (3.0%), where the percentages are of those energies' mean size.", "method": "Plane-wave PAW DFT. rev-vdW-DF2 made the structures and vibrations, from starts that learned potentials proposed, and r²SCAN+rVV10, optB88-vdW and RPBE are single points on those structures. optB88-vdW is close kin to rev-vdW-DF2, so their agreement shows little, and RPBE has no dispersion, so it binds large fragments too weakly. A star marks what is adsorbed. Each fragment is alone in its cell on a clean face, where a film that grows is crowded and rough. Energies are electronic, with no zero-point energy unless they say so. The slab is Cu64, with its lowest 32 atoms held, in a cell of 0.90 nm² by 25 Å, with a dipole correction. Its k-mesh is 2×2 shifted for structures and 4×4 shifted for energies, which are extrapolated from a Gaussian smearing of 0.2 eV. Each energy had a search for lower electronic states. rev-vdW-DF2's also tested for a magnet, and the other methods have spin only where it found one. Free molecules and solids were relaxed in rev-vdW-DF2 too, in cells and meshes of their own, and each method has one cutoff for them and the slab. Atoms count as bonded within 1.22 times the sum of their covalent radii plus 0.1 Å, and hollows of different stacking aren't told apart. Wavenumbers are with the slab held still, so by the reduced mass the stretch of a bond to one of its atoms is too low, by up to about half where that atom is much the lighter.", "search": "The learned potential PET-MAD relaxed 112 starts, which were made by docking it at random sites. It then tried 96 changes to the lowest. Another learned potential relaxed 144 more starts. DFT relaxed 3 of the proposed structures.", "known_errors": ["Against 9 binding energies of H, O and small molecules on Ru, Rh and Ir, derived from measurements, the mean absolute error was 0.33 eV (29% of the mean size) in rev-vdW-DF2, 0.49 (43%) in r²SCAN+rVV10, 0.33 (29%) in optB88-vdW and 0.29 (25%) in RPBE. In rev-vdW-DF2, all of them were too strong. RPBE's error is mostly that of NH₃ and two alkanes, which it binds too weakly or not at all. In rev-vdW-DF2, 7 differences between them of over 0.2 eV (0.61 on average) were 25% off, and 100% had the right sign. So rev-vdW-DF2 missed our pass mark (0.2 eV and 25%, with differences under 50% off and 85% right in sign). Trends between faces are barely tested. No measured case had a halogen, a precursor or a large ligand, or was on Mo or a compound.", "A random 75 early fragments were searched again, about three times as hard and from another seed. In rev-vdW-DF2 that found a state over 0.1 eV lower (3% of a mean formation energy) in 6 of them, by at most 0.8 eV. The larger ones among them had had about 50 to 65 starts on PET-MAD, where later ones have 112."], "adsorption_energy_eV": {"reaction": "CH3C(O)NCH2(g) → CH3C(O)NCH2*", "rev-vdW-DF2": -1.32, "r²SCAN+rVV10": -1.8, "optB88-vdW": -1.33, "RPBE": -0.09, "range": "1.71 eV, 151% of their mean size (0.48 eV without RPBE)", "signs": "agree"}, "formation_energy_eV": {"reaction": "3 CH4(g) + NH3(g) + H2O(g) → CH3C(O)NCH2* + 6 H2(g)", "rev-vdW-DF2": 3.63, "r²SCAN+rVV10": 3.78, "optB88-vdW": 3.5, "RPBE": 5.25, "range": "1.75 eV, 43% of their mean size (0.28 eV without RPBE)", "signs": "agree"}, "desorption": {"about": "Whole, by detailed balance with an ideal gas, assuming that every collision sticks with no barrier, on 15 sites a nm². It may react sooner. The adsorbate's atoms vibrate harmonically on a rigid slab, with imaginary modes and those under 50 cm⁻¹ raised to that, which understates the entropy of what is loosely bound.", "°C": [200, 300, 400], "rev-vdW-DF2_zero_point_change_on_adsorbing_eV": 0.03, "free_energy_of_adsorption_at_10_Pa_eV": {"rev-vdW-DF2": [0.12, 0.41, 0.7], "r²SCAN+rVV10": [-0.36, -0.07, 0.22], "optB88-vdW": [0.11, 0.4, 0.69]}, "log10_rate_constant_per_s": {"rev-vdW-DF2": [5.3, 7.6, 9.2], "r²SCAN+rVV10": [0.1, 3.3, 5.6], "optB88-vdW": [5.2, 7.5, 9.1], "range": [5.2, 4.3, 3.6]}, "unbound_at_this_structure_or_too_weakly_bound_for_a_rate_in": ["RPBE"]}, "in_rev-vdW-DF2": {"bonded": "C to 1 Cu; N to 2 Cu; O to 1 Cu", "bonds_to_the_slab_Å": {"C1–Cu(s)": [2.02], "N4–Cu(s)": [2.05, 2.06], "O10–Cu(s)": [2.04]}, "own_bonds_Å": {"C1–N4": 1.45, "N4–C5": 1.35, "C5–C6": 1.5, "C5–O10": 1.26}, "bader_charge_e": -0.73, "bader_charges_e": {"C1": 0.14, "N4": -1.14, "C5": 1.27, "C6": 0.02, "O10": -1.14}, "work_function_eV": {"clean": 5.02, "with_it": 4.24}, "d_band_centre_of_the_bonded_atoms_when_clean_eV": -2.44, "largest_move_of_a_slab_atom_Å": 0.15, "wavenumbers_cm-1": "50 108 124 131 134 210 252 268 445 556 563 591 598 812 970 989 1009 1091 1121 1317 1350 1398 1410 1423 1494 2922 2950 2985 3004 3069", "poses_and_their_eV_above_it_on_the_structures_mesh": [["C to 1 Cu; N to 2 Cu; O to 1 Cu", 0.0], ["C to 2 Cu; N to 1 Cu; O to 1 Cu", 0.57], ["N to 1 Cu; O to 1 Cu", 0.57]], "structure_Å": "C1 0.00 0.00 1.97; H2 -0.90 -0.33 2.50; H3 0.91 -0.30 2.51; N4 -0.02 1.41 1.61; C5 0.01 2.42 2.51; C6 0.05 2.12 3.98; H7 0.97 1.54 4.21; H8 0.04 3.05 4.55; H9 -0.80 1.49 4.26; O10 -0.01 3.63 2.12; Cu(s) -0.01 -0.76 0.10; Cu(s) -1.31 1.59 0.03; Cu(s) 1.27 1.60 0.01; Cu(s) -0.02 3.88 0.10"}, "run_times": ["a search for a fragment's poses with the learned potential PET-MAD (74 atoms): 804 s on 16 vCPUs (Intel Xeon).", "relaxations with a learned potential, and not DFT (74 atoms): 23 s on one shared H100.", "rev-vdW-DF2 relaxation of a slab, 4 runs (64 to 74 atoms): 33 to 618 s each on 16 vCPUs (AMD EPYC, Intel Xeon).", "rev-vdW-DF2 single point on a slab, with a search for lower electronic states, 3 runs (64 to 74 atoms): 22 to 597 s each on 16 vCPUs (AMD EPYC, Intel Xeon).", "r²SCAN+rVV10 single point on a slab, with a search for lower electronic states, 2 runs (64 to 74 atoms): 210 to 430 s each on 16 vCPUs (AMD EPYC, Intel Xeon).", "optB88-vdW single point on a slab, with a search for lower electronic states, 2 runs (64 to 74 atoms): 73 to 128 s each on 16 vCPUs (AMD EPYC, Intel Xeon).", "RPBE single point on a slab, with a search for lower electronic states, 2 runs (64 to 74 atoms): 50 to 68 s each on 16 vCPUs (AMD EPYC).", "rev-vdW-DF2 force constants of an adsorbate by finite differences in the DFT code, 2 runs (74 atoms): 418 to 489 s each on 16 vCPUs (AMD EPYC)."]}